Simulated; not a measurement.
{"formula": "Th3CmO8", "space_group": "R-3m", "property": "optical response and colour of a metal", "method": {"name": "r²SCAN", "program": "dft", "known_error": "In our tests on 21 metals, its reflectance near 633 nm missed the measured one by 4 percentage points in the median, but by 19 to 28 in copper, TiN and AuAl₂, and in an earlier test by 38 in VN."}, "notes": ["The spectrum is that of independent particles, without local fields or spin–orbit coupling. The free electrons' damping isn't calculated, but taken as 0.1 eV. The transitions between bands are smeared by 0.1 eV, and their lifetimes, which would smooth peaks and dips, are left out.", "A reflectance is a flat surface's at normal incidence, and the colour is that of its mirror reflection in daylight. They and ε are means over polarisations. The film is free-standing and has that mean ε, and the sunlight is AM1.5G. The sphere is far smaller than the wavelength, and a value for a range is a mean over photon energy.", "These are the figures of the magnetic order that is given, and can change much with that order. The plasma energy and colour can be far off if the moments are false. Correlation, which makes the electrons of a narrow f band heavier, is left out, so the real plasma energies are probably lower. r²SCAN misplaces the f levels of Cm, so the transitions from or to them are unreliable.", "The lowest plasmon is taken as the first energy at which ε₁ rises through zero with an ε₂ under 2, or under 5 if that zero is sharp. The strongest peak of energy loss can lie far higher.", "The remaining notes are on the crystal's structure and ground state.", "Nearly all the compounds of Cm from which the hull is built are copies of like elements' compounds, so a missing competing phase is likelier than usual.", "A partly filled 5f shell has several states in r²SCAN, and a calculation can end in one that is up to 0.1 eV per atom above the lowest, with another gap and another ranking of the magnetic orders.", "The ground state's moments on curium are the spins alone, without the orbital moments that spin–orbit coupling brings. The real moments on curium, and their order, may be quite different, or they may vanish.", "r²SCAN can choose the wrong magnetic order in a metal."], "caution": "The crystal's structure or ground state is in some doubt; see the notes after the results.", "structure": {"cell": {"a": 3.932, "c": 38.493}, "sites": [["Th", "3a", 0, 0, 0], ["Th", "6c", 0, 0, 0.2486], ["Cm", "3b", 0, 0, 0.5], ["O", "6c", 0, 0, 0.0634], ["O", "6c", 0, 0, 0.1857], ["O", "6c", 0, 0, 0.3121], ["O", "6c", 0, 0, 0.439]], "relaxed_in": "r²SCAN", "starting_structure": "a guess, made by putting other elements into another crystal's structure, with its cell estimated from like compounds, by learned potentials and a fit to DFT's volumes"}, "values": {"unscreened_plasma_energy_of_free_electrons_eV": 1.07, "least_unscreened_plasma_energy_over_polarisations_eV": 0.02, "polarisation_of_plasmon_and_onset": "across c", "lowest_plasmon_eV": 0.59, "interband_onset_eV": null, "width_of_clear_window_above_plasmon_eV": 0.74, "reflectance_percent": {"450 nm": 14, "550 nm": 13, "633 nm": 14, "650 nm": 14}, "permittivity_at_633_nm": {"ε1": 4.5, "ε2": 1.2}, "interband_ε2": {"0.5 eV": 0.49, "0.75 eV": 0.24, "1 eV": 0.52, "1.25 eV": 0.76, "1.5 eV": 1.2, "2 eV": 1.1, "3 eV": 0.67, "5 eV": 0.82}, "colour_CIELAB": {"L*": 44, "a*": 0, "b*": 0, "C*": 1}, "sunlight_absorbed_by_an_opaque_piece_percent": 85, "daylight_through_a_10_nm_film_percent": 87, "width_of_hyperbolic_range_eV": 0.2, "absorption_of_a_small_sphere_in_water_um2_per_um3": {"400 to 700 nm": 3.5, "700 to 1350 nm": 2.1}, "mean_interband_ε2_from_800_to_2500_nm": 0.6}, "ground_state": {"method": "r²SCAN", "program": "dft", "energy_above_hull_meV_per_atom": 13, "magnetic_order": "ferromagnetic", "kind_of_order_is_decided_in_this_method": false}, "notes_on_the_results": {"notes": ["The free electrons' plasma energy is 1.07 eV (1.3 across c and 0.0 along c). The plasmon is given for light polarised across c, where the crystal conducts best. With the transitions between bands, the lowest plasmon lies at 0.59 eV, where that polarisation's ε₁ rises through zero and ε₂, with the free electrons' part, is 1.2. By axis, the lowest plasmons are: 0.59 eV across c and none under 8 eV along c.", "Up to 8 eV, the mean ε₂ of the transitions between bands has local peaks of 1.4 at 1.7 eV, 1.1 at 2.6 eV, 1.2 at 3.4 eV and 1.0 at 4.6 eV. For light polarised across c, the ε₂ of the transitions between bands is already over 1 at 0.3 eV, the lowest energy that is looked at, so no onset is given. But it falls under 1 higher up. Counting only energies below 5 eV, it stays there longest from 3.44 eV, and that stretch ends at 5.59 eV. It stays under 1 from the plasmon up to 1.33 eV, which is a clear window of 0.74 eV.", "At 633 nm, depending on the polarisation, it reflects 12% across c and 18% along c, a contrast of 6 points.", "Between 0.5 and 5 eV, a small sphere of it in water absorbs with its most prominent peak at 3.39 eV, where its cross-section for each volume is 6.3 μm² per μm³ and ε is 4.4 + 1.2i for the polarisation that absorbs most. The sphere's plasmon needs ε₁ near −3.5 and a small ε₂.", "From 0.3 eV, the lowest energy that is looked at, to 0.50 eV the crystal is hyperbolic: ε₁ is negative for one polarisation and positive for another, and in both larger in size than ε₂. The loss matters least at 0.30 eV, where ε is −14 + 7.3i across c and 5.4 + 0.06i along c. Its upper end is set by the negative ε₁, and just beyond it ε is −1.8 + 1.9i across c.", "The remaining notes are on the crystal's structure and ground state.", "The magnetic order is undecided, since the lowest states are too close to rank with confidence.", "The ground state's Fermi level lies about 0.9 eV below a gap of about 2.2 eV, with 1 hole between them for every 12 atoms. r²SCAN puts the filled 5f levels of curium too high and the empty ones too low, which can close a gap, and then makes its magnetic order unreliable. Such salts are usually insulators, so the real crystal may well have a gap."]}, "run_times": {"this_property": ["r²SCAN single point with independent-particle optics (12 atoms, 1,600 k-points, 102 empty bands, k·p interpolation between the k-points, spin-polarised): 58 min on 16 vCPUs (Intel Xeon)."]}}